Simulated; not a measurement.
{"step": "Al(CH3)3* → Al(CH3)2* + CH3*", "covered_by": "acac*, 5 in the cell, or 2.5 a nm²", "abbreviations": {"acac": "acetylacetonate, C5H7O2"}, "face": "Al₃Sc(111)", "about": "Part of a network of reactions for the thermal atomic layer deposition of Al3Sc on itself. The slab was cut from the crystal at rev-vdW-DF2's lattice (a = 4.094 Å), and is 7.3 Å thick, with its lowest 50% of atoms held and Al and Sc outermost. In rev-vdW-DF2 it had the lowest surface energy of 9 endings of 5 low-index faces that aren't polar, each in its smallest cell, at chemical potentials midway between those of the film's equilibria with its two neighbouring solids. In rev-vdW-DF2's tests of this slab with Cl, CO and an adatom, a finer k-mesh than the energies' moved an energy of adsorption by up to 0.03 eV (2.3%), a wider cell (where the site was the same) by 0.04 eV (2.8%), and more held layers by 0.11 eV (7.6%), where the percentages are of those energies' mean size.", "method": "Plane-wave PAW DFT in our DFT code. rev-vdW-DF2 made the structures and vibrations, from starts that learned potentials proposed, and r²SCAN+rVV10, optB88-vdW and RPBE are single points on those structures. optB88-vdW is close kin to rev-vdW-DF2, so their agreement shows little. RPBE has no dispersion, so it binds large fragments too weakly, to the slab and to each other. A star marks what is adsorbed. Energies are electronic, with no zero-point energy unless they say so. PET-MAD ran with D3 dispersion. The slab is Al84Sc28, with its lowest 56 atoms held, in a cell of 2.03 nm² by 25 Å, with a dipole correction. Its k-mesh is 2×2 shifted for structures and 2×2 shifted for energies, which are extrapolated from a Gaussian smearing of 0.2 eV. Each energy had a search for lower electronic states. rev-vdW-DF2's also tested for a magnet, and the other methods have spin only where it found one. In a bond or a structure the slab's atoms are marked (s) and the layer's (l), and z is from the slab's highest atom under the layer alone. Atoms count as bonded within 1.22 times the sum of their covalent radii plus 0.1 Å, and hollows of different stacking aren't told apart. Wavenumbers are with the slab held still, so by the reduced mass the stretch of a bond to one of its atoms is too low, by up to about half where that atom is much the lighter. The layer is held still too, so the stretch of a heavy atom's bond to one of its light atoms can be several times too low. The layer's copies are spectators, and whatever the equation names is added to them. Every structure has that same count, which stay whole on the slab but are arranged anew, and its energy is taken against the layer alone, as its own search arranged it, which needn't be the lowest way. What is added can squeeze the spectators into the rest of a small cell, which can cost more than on a wide face at this coverage. Only a metal atom that is added, bare or in a complex, may bond to spectators, and not if one of its ligands is their like. Any other bond to one counts as another species, and so as another step. Whether such a layer would form, or last at a process's temperature, isn't tested here. Each reactant and product is at its lowest found, in a cell of its own with the whole layer. But Al(CH3)3* was sought by landing the free molecule, so a lower form may lie behind a barrier. A path may pass through such a form, and the values still count from the given one.", "the_layer_alone_in_rev-vdW-DF2": {"copies_by_their_bonds": {"C to 1 Al; O to 1 Al and 1 Sc (×2)": 3, "C to 1 Al; O to 1 Al and 1 Sc; O to 2 Al and 1 Sc": 1, "O to 1 Al and 1 Sc; O to 1 Sc": 1}}, "search": "The learned potential PET-MAD began 18 scans and 40 guesses with the bonds half made, tried tops in 64 further arrangements of the spectators, and refined the lowest. DFT tried 3 of its lowest paths, and a lower one may exist. Moves between sites, of the spectators too, are taken to be faster than the step.", "known_errors": ["Against 15 barriers of small molecules on Ru, Rh, Ir and NiAl, derived from measurements (three are those of functionals that match molecular beams, one of them RPBE), the mean absolute error was 0.41 eV (46% of the mean size) in rev-vdW-DF2, 0.50 (55%) in r²SCAN+rVV10, 0.35 (39%) in optB88-vdW and 0.16 (18%) in RPBE. On average rev-vdW-DF2 put the 7 from the gas 0.56 eV (77%) too low, the 5 splittings on the surface 0.29 eV (31%) too low and the 3 recombinations 0.28 eV (22%) too high. In rev-vdW-DF2, 29 differences between them of over 0.2 eV (0.87 on average) were 58% off, and 86% had the right sign. So rev-vdW-DF2 missed our pass mark (0.2 eV and 25%, with differences under 50% off and 85% right in sign). RPBE met it. Trends between faces are barely tested. No measured case had a halogen, a precursor or a large ligand, or was on Mo or a silicide.", "In all 26 whole reactions that were checked against tabulated enthalpies (of metal halides, carbonyls and RuO₄), all four methods put the way from the gaseous precursor to the film too far uphill, by a mean 1.6 to 1.9 eV a molecule (47% to 57% of the mean size). Their spread doesn't show this error, and how it's shared among the steps is unknown.", "That check is of clean faces. Among spectators only two values were checked, water's binding among O on Ru and CO's barrier to burning among O on Rh (with 0.44 of a layer, against the measured 0.5), and the mean absolute error was 0.18 eV (20% of the mean size) in rev-vdW-DF2, 0.33 (37%) in r²SCAN+rVV10, 0.18 (21%) in optB88-vdW and 0.27 (30%) in RPBE. These are too few for a pass.", "A lower arrangement may exist. A fragment that is no step's reactant has seldom had such a start.", "Of 161 random states and tops on covered faces, a search twice as long from another seed found one lower by over 0.1 eV for 29 (18%), by 1.12 eV at most, and only a higher one for 25. It found one for 1 of the 2 that had none.", "In 14 random cases with no spin in the narrower cells, VASP's r²SCAN+rVV10 gave the saddles' heights over their two ends within 0.008 eV of this program's on average (1.0% of their mean size), and 0.04 eV at worst."], "outcome": "The top is a saddle that was converged on DFT's forces, with a negative curvature along its mode. DFT relaxations from its two sides gave the structures before and after it. Those could stop at 0.05 eV/Å, so either may be a shelf and no true minimum.", "top_above_the_reactants_eV": {"covered": {"rev-vdW-DF2": 0.6, "r²SCAN+rVV10": 0.59, "optB88-vdW": 0.6, "RPBE": 0.69, "range": "0.10 eV, 16% of their mean size (0.01 eV without RPBE)"}, "clean": {"rev-vdW-DF2": 0.21, "r²SCAN+rVV10": 0.16, "optB88-vdW": 0.25, "RPBE": 0.3}}, "top_above_the_free_molecule_eV": {"covered": {"rev-vdW-DF2": -0.29, "r²SCAN+rVV10": -0.31, "optB88-vdW": -0.37, "RPBE": 1.04, "range": "1.41 eV, 281% of their mean size (0.08 eV without RPBE)", "signs": "differ, but only by RPBE's"}, "clean": {"rev-vdW-DF2": -0.86, "r²SCAN+rVV10": -0.99, "optB88-vdW": -0.86, "RPBE": 0.1}}, "top_above_the_products_eV": {"covered": {"rev-vdW-DF2": 1.15, "r²SCAN+rVV10": 1.1, "optB88-vdW": 1.28, "RPBE": 1.45, "range": "0.35 eV, 28% of their mean size (0.18 eV without RPBE)"}, "clean": {"rev-vdW-DF2": 0.57, "r²SCAN+rVV10": 0.58, "optB88-vdW": 0.56, "RPBE": 0.58}}, "reaction_energy_eV": {"covered": {"rev-vdW-DF2": -0.54, "r²SCAN+rVV10": -0.52, "optB88-vdW": -0.68, "RPBE": -0.76, "range": "0.24 eV, 38% of their mean size (0.16 eV without RPBE)", "signs": "agree"}, "clean": {"rev-vdW-DF2": -0.35, "r²SCAN+rVV10": -0.42, "optB88-vdW": -0.3, "RPBE": -0.28}}, "rise_of_the_top_from_the_clean_face_eV": {"rev-vdW-DF2": 0.57, "r²SCAN+rVV10": 0.68, "optB88-vdW": 0.49, "RPBE": 0.94, "range": "0.45 eV, 67% of their mean size (0.19 eV without RPBE)", "signs": "agree"}, "entrance": "PET-MAD pressed the molecule through the layer onto the slab and lifted it off in several ways, and DFT relaxed only the highest point of the lowest one or two, with the height of its centre held and springs that keep its bonds from stretching far, which can raise it. A point whose layer then moved by over 0.8 Å is passed over, so the easiest way in may be lower. It lay 5.9 Å from the slab, and at -0.15 eV against the free molecule in rev-vdW-DF2. So no clear barrier over the gas was seen, but the potential may hide one further in. The layer moved by up to 0.7 Å in that relaxation, so a point further in may lie higher.", "rates": {"about": "By transition-state theory, at kT/h over the highest in free energy of the top and the two sides, with no tunnelling, diffusion or count of equivalent paths. Where two fragments meet, a constant is per site, and is to be multiplied by both coverages. The adsorbate's atoms vibrate harmonically on a rigid slab, with imaginary modes and those under 50 cm⁻¹ raised to that, which understates the entropy of what is loosely bound. They leave out the layer's own vibrations and the entropy of its arrangements.", "°C": [200, 300, 400], "forward": {"rev-vdW-DF2_zero_point_change_to_the_top_eV": -0.02, "rev-vdW-DF2_prefactor_over_the_top_at_300_°C_per_s": "3.4e+12", "log10_rate_constant_per_s": {"rev-vdW-DF2": [6.3, 7.4, 8.2], "r²SCAN+rVV10": [6.5, 7.6, 8.3], "optB88-vdW": [6.4, 7.5, 8.2], "RPBE": [5.4, 6.7, 7.5], "range": [1.1, 0.9, 0.8], "range_without_RPBE": [0.2, 0.2, 0.1]}}, "backward": {"rev-vdW-DF2_zero_point_change_to_the_top_eV": -0.06, "rev-vdW-DF2_prefactor_over_the_top_at_300_°C_per_s": "3.3e+13", "log10_rate_constant_per_s": {"rev-vdW-DF2": [1.9, 3.9, 5.4], "r²SCAN+rVV10": [2.3, 4.4, 5.8], "optB88-vdW": [0.5, 2.8, 4.4], "RPBE": [-1.3, 1.3, 3.2], "range": [3.6, 3.1, 2.6], "range_without_RPBE": [1.8, 1.6, 1.4]}}, "from_the_gas": {"about": "Of an ideal gas that is trapped at every collision, and then either leaves or takes this step, on 15 sites a nm². It assumes a free way to where the path begins, which may be a ready hole in the layer, so the real chance may be orders of magnitude lower.", "collisions_per_site_and_s_at_10_Pa": [9500.0, 8600.0, 8000.0], "log10_chance_per_collision_if_the_way_in_is_free": {"rev-vdW-DF2": [-3.3, -3.7, -3.9], "r²SCAN+rVV10": [-3.1, -3.5, -3.8], "optB88-vdW": [-2.4, -3.0, -3.3], "RPBE": [-17.4, -15.3, -13.9], "range": [15.0, 12.3, 10.6], "range_without_RPBE": [0.9, 0.7, 0.6]}}}, "in_rev-vdW-DF2": {"apart": {"Al(CH3)3*": "Al to 1 Al and 1 Sc; C to 1 Sc", "Al(CH3)2*": "no bond to the slab; Al to a spectator's O; Al to a spectator's C", "CH3*": "C to 1 Al and 1 Sc"}, "along_the_path": {"before": {"eV_against_the_top_on_the_structures_mesh": -0.47, "parting_Al1–C6_Å": 2.0, "bonded": "Al to 2 Al and 1 Sc; C to 1 Sc"}, "top": {"eV_against_the_top_on_the_structures_mesh": 0.0, "parting_Al1–C6_Å": 2.53, "bonded": "Al to 2 Al and 1 Sc; C to 1 Al"}, "after": {"eV_against_the_top_on_the_structures_mesh": -0.24, "parting_Al1–C6_Å": 3.84, "bonded": "Al to 2 Al and 1 Sc; C to 1 Al and 1 Sc; H to 1 Sc; C to 1 Sc"}}, "at_the_top": {"bonds_to_the_slab_Å": {"Al1–Al(s)": [2.65, 2.86], "Al1–Sc(s)": [2.88], "C6–Al(s)": [2.14]}, "own_bonds_Å": {"Al1–C2": 1.98, "Al1–C6": 2.53, "Al1–C10": 2.01}, "bader_charge_e": -1.01, "bader_charges_e": {"Al1": 1.32, "C2": -0.69, "C6": -0.77, "C10": -0.76}, "work_function_eV": {"the_layer_alone": 3.25, "with_it": 3.06}, "moment_of_the_cell_μB": 0.57, "wavenumbers_cm-1": "142i 67 74 113 130 147 167 172 194 228 249 261 362 541 546 581 601 610 633 651 699 1158 1169 1203 1346 1356 1393 1399 1405 1419 2805 2832 2869 2922 2922 2971 2975 2983 3048", "to_the_nearest_spectators_Å": ["H9–H(l) 2.09", "H11–H(l) 2.16", "H9–H(l) 2.26"], "structure_Å": "Al1 0.00 0.00 1.98; C2 -0.53 -0.97 3.62; H3 0.05 -0.62 4.49; H4 -1.59 -0.74 3.81; H5 -0.44 -2.06 3.55; C6 2.37 -0.86 1.93; H7 1.91 -1.78 2.33; H8 2.35 -0.07 2.70; H9 3.46 -1.07 1.89; C10 0.20 1.95 2.43; H11 -0.48 2.12 3.28; H12 1.24 2.09 2.79; H13 0.01 2.80 1.73; Sc(s) -0.21 1.67 -0.36; Al(s) -0.87 -1.18 -0.23; Al(s) 1.99 -0.18 -0.06; H(l) 4.03 -2.06 3.64; H(l) -2.53 1.96 2.64; H(l) 5.48 -0.32 2.59"}}, "notes": ["Al(CH3)2* is bound differently on the clean face (Al to 2 Al and 1 Sc; C to 1 Sc), so the two faces' values are of unlike states.", "Some of the clean face's values are from a cell of another width.", "In RPBE the reactant lies above the free molecule at this structure, so barriers and rates from that state mean little there."], "run_times": ["a search for a fragment's layers with the learned potential PET-MAD (252 atoms): 11,792 s on 16 vCPUs (AMD EPYC).", "anneals by molecular dynamics, and relaxations with a learned potential, and not DFT (182 atoms): 120 s on one shared H100.", "relaxations with a learned potential, and not DFT (182 atoms): 3 s on one shared H100.", "rev-vdW-DF2 relaxation of a slab in our DFT code, 5 runs (182 atoms): 227 to 508 s each on 16 vCPUs (AMD EPYC).", "rev-vdW-DF2 single point on a slab in our DFT code, with a search for lower electronic states, 4 runs (182 to 195 atoms): 84 to 540 s each on 16 vCPUs (AMD EPYC, Intel Xeon).", "a search for a fragment's poses with the learned potential PET-MAD (125 atoms): 1,780 s on 16 vCPUs (AMD EPYC).", "a search for a step's saddles with the learned potential PET-MAD, 2 runs (125 to 195 atoms): 1,200 to 5,266 s each on 16 vCPUs (Intel Xeon).", "a search for a fragment's poses among spectators with the learned potential PET-MAD (195 atoms): 2,228 s on 16 vCPUs (AMD EPYC).", "rev-vdW-DF2 search for a saddle and its ends in our DFT code, with the learned potential PET-MAD choosing the steps (195 atoms): 1,563 s on 16 vCPUs (Intel Xeon).", "r²SCAN+rVV10 single point on a slab in our DFT code, with a search for lower electronic states, 2 runs (182 to 195 atoms): 177 to 445 s each on 16 vCPUs (AMD EPYC, Intel Xeon).", "optB88-vdW single point on a slab in our DFT code, with a search for lower electronic states, 2 runs (182 to 195 atoms): 55 to 251 s each on 16 vCPUs (AMD EPYC).", "RPBE single point on a slab in our DFT code, with a search for lower electronic states, 2 runs (182 to 195 atoms): 36 to 156 s each on 16 vCPUs (AMD EPYC).", "rev-vdW-DF2 force constants of an adsorbate by finite differences in our DFT code, 3 runs (195 atoms): 849 to 1,276 s each on 16 vCPUs (AMD EPYC, Intel Xeon)."]}